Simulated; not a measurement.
{"step": "SiH3Br* → SiH2Br* + H*", "face": "C54-TiSi₂(111)", "about": "Part of a network of reactions for the thermal atomic layer deposition of TiSi2 on itself. The slab was cut from the crystal at rev-vdW-DF2's lattice (a = 4.805, b = 8.267, c = 8.541 Å), and is 6.9 Å thick, with its lowest 42% of atoms held and Si outermost. In rev-vdW-DF2 it had the lowest surface energy of 26 endings of 9 low-index faces that aren't polar, each in its smallest cell, at chemical potentials midway between those of the film's equilibria with its two neighbouring solids. In rev-vdW-DF2's tests of this slab with Cl, CO and an adatom, a finer k-mesh than the energies' moved an energy of adsorption by up to 0.01 eV (1.1%), a wider cell (where the site was the same) by 0.006 eV (0.5%), and more held layers by 0.04 eV (3.5%), where the percentages are of those energies' mean size. The film is taken to be this form of the crystal, though it may grow in another, or be amorphous.", "method": "Plane-wave PAW DFT in our DFT code. rev-vdW-DF2 made the structures and vibrations, from starts that learned potentials proposed, and r²SCAN+rVV10, optB88-vdW and RPBE are single points on those structures. optB88-vdW is close kin to rev-vdW-DF2, so their agreement shows little, and RPBE has no dispersion, so it binds large fragments too weakly. A star marks what is adsorbed. Each fragment is alone in its cell on a clean face, where a film that grows is crowded and rough. Energies are electronic, with no zero-point energy unless they say so. The slab is Ti24Si48, with its lowest 30 atoms held, in a cell of 1.36 nm² by 25 Å, with a dipole correction. Its k-mesh is 2×2 shifted for structures and 3×3 for energies, which are extrapolated from a Gaussian smearing of 0.2 eV. Each energy had a search for lower electronic states. rev-vdW-DF2's also tested for a magnet, and the other methods have spin only where it found one. Wavenumbers are with the slab held still, so by the reduced mass the stretch of a bond to one of its atoms is too low, by up to about half where that atom is much the lighter. Reactants and products are each at their lowest found, and apart, from runs that aren't among those timed here. For a metal complex that any cycle doses, a whole silane, H2, O2, O3 and N2O, that is only among the forms in which it lands from the gas. Free molecules and solids were relaxed in rev-vdW-DF2 too, in cells and meshes of their own, and each method has one cutoff for them and the slab. Atoms count as bonded within 1.22 times the sum of their covalent radii plus 0.1 Å, and hollows of different stacking aren't told apart.", "search": "The learned potential PET-MAD began 18 scans and 40 guesses with the bonds half made, and refined the lowest, which it also tried at 24 other places. Another learned potential climbed from 32 copies of the lowest tops. DFT tried 3 of the lowest paths, and a lower one may exist. Moves between sites and conformers are taken to be faster than the step. One calculator jumped between all these structures, which is the likely cause of any warning on its trajectory's energy.", "known_errors": ["Against 15 barriers of small molecules on Ru, Rh, Ir and NiAl, derived from measurements (three are those of functionals that match molecular beams, one of them RPBE), the mean absolute error was 0.41 eV (46% of the mean size) in rev-vdW-DF2, 0.50 (55%) in r²SCAN+rVV10, 0.35 (39%) in optB88-vdW and 0.16 (18%) in RPBE. On average rev-vdW-DF2 put the 7 from the gas 0.56 eV (77%) too low, the 5 splittings on the surface 0.29 eV (31%) too low and the 3 recombinations 0.28 eV (22%) too high. In rev-vdW-DF2, 29 differences between them of over 0.2 eV (0.87 on average) were 58% off, and 86% had the right sign. So rev-vdW-DF2 missed our pass mark (0.2 eV and 25%, with differences under 50% off and 85% right in sign). RPBE met it. Trends between faces are barely tested. No measured case had a halogen, a precursor or a large ligand, or was on Mo or a silicide.", "A random 162 steps were searched again on PET-MAD alone, about three times as hard and from another seed. In rev-vdW-DF2 its top was over 0.1 eV lower (about 14% of a typical barrier) in 24, and that much higher in 11. Only 10 of the lower ones were converged saddles that lead to the products, and those were at most 0.5 eV lower.", "As a test of the program alone, VASP made r²SCAN+rVV10 single points on the same structures for 1099 steps of smaller fragments without spin. Its barriers differed from our DFT code's by a mean 0.004 eV (0.6% of their mean size), and by at most 0.03."], "outcome": "The top is a saddle that was converged on DFT's forces, with a negative curvature along its mode. DFT relaxations from its two sides gave the structures before and after it. Those could stop at 0.05 eV/Å, so either may be a shelf and no true minimum. The saddle's mode hardly changes the reacting Si–H distance, so it's mainly another motion, such as a turn, a slide or an approach to the slab.", "top_above_the_reactants_eV": {"r²SCAN+rVV10": 0.05, "optB88-vdW": 0.22, "RPBE": 0.33}, "top_above_the_free_molecule_eV": {"r²SCAN+rVV10": -0.27, "optB88-vdW": -0.17, "RPBE": 0.48, "signs": "differ, but only by RPBE's"}, "reaction_energy_eV": {"rev-vdW-DF2": -0.64, "r²SCAN+rVV10": -0.62, "optB88-vdW": -0.5, "RPBE": -0.36, "range": "0.28 eV, 53% of their mean size (0.14 eV without RPBE)", "signs": "agree"}, "rates": {"about": "By transition-state theory, at kT/h over the highest in free energy of the top and the two sides, with no tunnelling, diffusion or count of equivalent paths. Where two fragments meet, a constant is per site, and is to be multiplied by both coverages. The adsorbate's atoms vibrate harmonically on a rigid slab, with imaginary modes and those under 50 cm⁻¹ raised to that, which understates the entropy of what is loosely bound.", "°C": [200, 300, 400], "forward": {"rev-vdW-DF2_zero_point_change_to_the_top_eV": -0.05, "rev-vdW-DF2_prefactor_over_the_top_at_300_°C_per_s": "5.6e+10", "log10_rate_constant_per_s": {"rev-vdW-DF2": [11.0, 10.9, 10.9], "r²SCAN+rVV10": [10.8, 10.8, 10.8], "optB88-vdW": [8.9, 9.2, 9.4], "RPBE": [7.8, 8.3, 8.7], "range": [3.2, 2.6, 2.2], "range_without_RPBE": [2.1, 1.7, 1.5]}}, "backward": {"rev-vdW-DF2_zero_point_change_to_the_top_eV": -0.01, "rev-vdW-DF2_prefactor_over_the_top_at_300_°C_per_s": "9.4e+11", "log10_rate_constant_per_s": {"rev-vdW-DF2": [5.0, 6.2, 7.1], "r²SCAN+rVV10": [5.0, 6.2, 7.0], "optB88-vdW": [4.3, 5.6, 6.6], "RPBE": [4.8, 6.0, 6.9], "range": [0.7, 0.6, 0.5], "range_without_RPBE": [0.7, 0.6, 0.5]}}, "from_the_gas": {"about": "Of an ideal gas that is trapped at every collision, and then either leaves or takes this step, on 15 sites a nm².", "collisions_per_site_and_s_at_10_Pa": [7700.0, 7000.0, 6400.0], "log10_chance_per_collision": {"rev-vdW-DF2": [-1.3, -1.8, -2.1], "r²SCAN+rVV10": [-1.6, -2.0, -2.2], "optB88-vdW": [-2.6, -2.9, -3.0], "RPBE": [-9.5, -8.5, -7.8], "range": [8.2, 6.7, 5.7], "range_without_RPBE": [1.3, 1.1, 0.9]}}}, "in_rev-vdW-DF2": {"apart": {"SiH3Br*": "no bond to the slab", "H*": "H to 1 Si and 1 Ti", "SiH2Br*": "Si to 1 Si and 1 Ti; Br to 1 Si"}, "along_the_path": {"before": {"eV_against_the_top_on_the_structures_mesh": -0.08, "parting_Si1–H3_Å": 1.68, "bonded": "Si to 2 Si and 2 Ti; H to 1 Ti (×2); Br to 1 Si"}, "top": {"eV_against_the_top_on_the_structures_mesh": 0.0, "parting_Si1–H3_Å": 1.71, "bonded": "Si to 2 Si and 1 Ti; H to 1 Ti"}, "after": {"eV_against_the_top_on_the_structures_mesh": -0.25, "parting_Si1–H3_Å": 2.08, "bonded": "Si to 2 Si and 1 Ti; H to 1 Si and 1 Ti"}}, "at_the_top": {"bonds_to_the_slab_Å": {"Si1–Si(s)": [2.63, 2.72], "Si1–Ti(s)": [2.63], "H3–Ti(s)": [1.84]}, "own_bonds_Å": {"Si1–H2": 1.54, "Si1–H3": 1.71, "Si1–H4": 1.5, "Si1–Br5": 2.36}, "bader_charge_e": -0.47, "bader_charges_e": {"Si1": 1.92, "H2": -0.64, "H3": -0.52, "H4": -0.62, "Br5": -0.6}, "work_function_eV": {"clean": 4.68, "with_it": 4.91}, "d_band_centre_of_the_bonded_atoms_when_clean_eV": 1.13, "largest_move_of_a_slab_atom_Å": 0.32, "wavenumbers_cm-1": "37i 41 86 133 212 311 463 578 677 729 875 994 1398 1811 2093", "structure_Å": "Si1 0.00 0.00 1.20; H2 1.39 0.56 0.84; H3 -1.64 -0.37 0.92; H4 0.29 -1.18 2.08; Br5 -0.54 1.59 2.85; Ti(s) -1.59 -0.06 -0.90; Si(s) 0.33 -1.69 -0.79; Si(s) -0.56 2.37 -0.01"}}, "notes": ["SiH3Br* is taken as it lands from the gas, with no full bond from its Si to the slab. A form with one may be much lower, and may be the one in which it lands on another face.", "In RPBE the reactant lies above the free molecule at this structure, so that method's rates here mean little."], "doubts": ["Some of these results are doubtful; see the notes after them."], "notes_on_the_results": {"doubts": ["SiH3Br* has a pose 0.31 eV lower in rev-vdW-DF2 that counts as broken, though its Si–H distance is only 2.02 Å, so its energy depends on where a bond is taken to end."]}, "run_times": ["a search for a fragment's poses with the learned potential PET-MAD (77 atoms): 178 s on 16 vCPUs (AMD EPYC).", "a search for a step's saddles with the learned potential PET-MAD (77 atoms): 940 s on 16 vCPUs (AMD EPYC).", "rev-vdW-DF2 search for a saddle and its ends in our DFT code, with the learned potential PET-MAD choosing the steps, 2 runs (77 atoms): 440 to 1,064 s each on 16 vCPUs (AMD EPYC).", "rev-vdW-DF2 relaxation of a slab in our DFT code (72 atoms): 25 s on 16 vCPUs (AMD EPYC).", "rev-vdW-DF2 single point on a slab in our DFT code, with a search for lower electronic states, 3 runs (72 to 77 atoms): 14 to 272 s each on 16 vCPUs (AMD EPYC).", "r²SCAN+rVV10 single point on a slab in our DFT code, with a search for lower electronic states, 2 runs (72 to 77 atoms): 85 to 143 s each on 16 vCPUs (AMD EPYC).", "optB88-vdW single point on a slab in our DFT code, with a search for lower electronic states, 2 runs (72 to 77 atoms): 27 to 49 s each on 16 vCPUs (AMD EPYC).", "RPBE single point on a slab in our DFT code, with a search for lower electronic states, 2 runs (72 to 77 atoms): 19 to 38 s each on 16 vCPUs (AMD EPYC).", "searches for saddles and their ends with a learned potential, and not DFT (77 atoms): 16 s on one shared H100.", "rev-vdW-DF2 force constants of an adsorbate by finite differences in our DFT code (77 atoms): 354 s on 16 vCPUs (AMD EPYC)."]}